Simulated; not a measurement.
{"formula": "KSrPO4", "space_group": "Pnma", "property": "large polarons", "method": {"name": "r²SCAN, by Fröhlich's model and Feynman's solution of it, from the band masses, the Born charges and the vibrations at Γ", "program": "dft", "known_error": "In our tests on six simple semiconductors and halides, the electrons' coupling lay within 20% of the value that follows from measurements in five (listed by Devreese, arXiv:cond-mat/0004497) and was half of it in CuCl (whose measured phonon we took from memory), and holes, edges of d or f bands and compounds of Pb, Bi or Po weren't tested."}, "notes": ["Masses are in electron masses, at the polar phonons' energy from each band edge, and α is the Fröhlich coupling. The model leaves out short-range forces, which can trap a carrier whatever its α.", "Here k is in the reciprocal vectors of the cell that is given.", "The remaining notes are on the crystal's structure and ground state.", "The gap in r²SCAN is typically 20 to 30% too narrow, by our tests."], "caution": "Some of these results are doubtful; see the notes after them.", "structure": {"cell": {"a": 7.347, "b": 5.549, "c": 9.631}, "sites": [["K", "4c", 0.1571, 0.25, 0.085], ["Sr", "4c", 0.4964, 0.25, 0.8035], ["P", "4c", 0.2279, 0.25, 0.4173], ["O", "4c", 0.0184, 0.25, 0.4237], ["O", "4c", 0.3059, 0.25, 0.5671], ["O", "8d", 0.207, 0.5215, 0.8402]], "relaxed_in": "r²SCAN", "starting_structure": "a measured one from the Crystallography Open Database"}, "values": {"electron_frohlich_coupling": null, "electron_polaron_binding_meV": null, "electron_polaron_mass_m_e": null, "hole_frohlich_coupling": null, "hole_polaron_binding_meV": null, "hole_polaron_mass_m_e": null, "mean_longitudinal_polar_phonon_meV": null}, "ground_state": {"method": "r²SCAN", "program": "dft", "energy_above_hull_meV_per_atom": 0, "magnetic_order": "none"}, "notes_on_the_results": {"notes": ["A vibration at Γ is imaginary, at 45i cm⁻¹, so the crystal would distort. That vibration's kinetic energy is 63% O and 26% Sr.", "ε∞ is 2.69. What follows is for the undistorted crystal, and leaves out any vibration that stays imaginary with the long wave's own field. By the others, 1/ε∞ − 1/ε₀, as a mean over directions, is 0.268. The longitudinal polar modes that screen most lie between 14 and 136 meV. One mean stands for them only roughly. Of all this, only ε∞ counts as a value.", "Electrons, at Γ: the conductivity mass is 0.48, and α uses ⟨√m⟩² = 0.48. Summed over the polar modes, α is 3.45, and with a mean phonon of 44 meV the length √(ħ/2mω) is 13.5 Å. The polaron is bound by 160 meV, and its mass is 1.0. None of these numbers for the electrons counts as a value, since the crystal would distort.", "Holes, at Γ: the conductivity mass is 3.3, and α uses ⟨√m⟩² = 3.4. Summed over the polar modes, α is 9.12, and with a mean phonon of 44 meV the length √(ħ/2mω) is 5.0 Å. The polaron is bound by 521 meV, and its mass is 400. With the band's anisotropy, the coupling is taken to add to the polaron's mass as α = 10.17 would in a round band. By direction and band, the masses run from about 2.1 to 6.7 or more, so one mass stands for them only roughly. The polaron's binding and mass are unsure, since so strongly coupled a carrier may well trap itself and hop, which a large polaron's model doesn't describe. Another valley at the zone-boundary point k = (0, 0.5, 0.5), 0.08 eV further from the gap, is left out. None of these numbers for the holes counts as a value, since the crystal would distort."]}, "run_times": {"this_property": ["r²SCAN DFPT Γ-point phonons, permittivity and Born charges with their ground state (28 atoms, 24 k-points, further k-points of its own for the field's response): 58 s on 16 vCPUs (AMD EPYC).", "r²SCAN single point with band energies (28 atoms, 24 k-points, bands at 56 k-points): 14 s on 16 vCPUs (AMD EPYC).", "r²SCAN single point with band energies, 3 runs (28 atoms, 24 k-points): from 14 s (bands at 4 k-points) to 80 s (bands at 14 k-points) on 4 vCPUs, summing to 1.8 min.", "Together these used 27 vCPU-minutes."]}}